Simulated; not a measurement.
{"formula": "NaCaSiO3(OH)", "space_group": "P2_1", "property": "effective masses", "method": {"name": "r²SCAN without spin–orbit coupling or phonons, as the bare bands' conductivity masses, averaged over each edge's carriers at 300 K", "program": "The DFT code and BoltzTraP2 26.3.1", "known_error": "We have no test on bands as narrow as its holes', whose masses depend strongly on the functional, and whose real carriers often hop as small polarons, while in our tests the electrons' masses of 12 semiconductors were 8% off HSE06's."}, "notes": ["A carrier's mass is the harmonic mean over directions.", "The distance to the next band is the least at one k-point, among the states within 0.1 eV of the edge.", "The remaining notes are on the crystal's structure and ground state.", "The gap in r²SCAN is typically 20 to 30% too narrow, by our tests."], "structure": {"cell": {"a": 5.4, "b": 7.033, "c": 5.453, "beta": 116.46}, "sites": [["Na", "2a", 0.1376, 0, 0.2572], ["Ca", "2a", 0.504, 0.2516, -0.007], ["H", "2a", 0.4603, 0.268, 0.4639], ["Si", "2a", 0.1566, 0.5116, 0.3737], ["O", "2a", 0.1755, 0.0024, 0.802], ["O", "2a", 0.2651, 0.5047, 0.7032], ["O", "2a", 0.2885, 0.6928, 0.2884], ["O", "2a", 0.2888, 0.315, 0.2948]], "relaxed_in": "r²SCAN", "starting_structure": "a measured one from the Crystallography Open Database"}, "values": {"electron_mass_mₑ": 0.48, "electron_masses_by_direction_mₑ": {"at 18° from the normal to the ab plane": 0.5, "across that direction": 0.47}, "electron_density_of_states_mass_mₑ": 0.47, "effective_density_of_conduction_states_at_300_K_per_cm3": 8.2e+18, "conduction_bottom_at": "Γ", "distance_to_the_next_conduction_band_eV": 2.07, "hole_mass_mₑ": 6.1, "hole_masses_by_direction_mₑ": {"at 5° from [101]": 3.8, "at 4° from [10−1]": 6.0, "along b": 17}, "hole_density_of_states_mass_mₑ": 8.9, "effective_density_of_valence_states_at_300_K_per_cm3": 6.6e+20, "valence_top_at": "Γ", "distance_to_the_next_valence_band_eV": 0.0}, "ground_state": {"method": "r²SCAN", "program": "dft", "energy_above_hull_meV_per_atom": 0, "magnetic_order": "none"}, "run_times": {"this_property": ["r²SCAN single point with band energies, 5 runs (16 atoms, 48 k-points): from 13 s (bands at 320 k-points) to 21 s (bands at 278 k-points) on 16 vCPUs (AMD EPYC), summing to 77 s.", "r²SCAN single point with band energies (16 atoms, 48 k-points, bands at 1 k-point): 11 s on 4 vCPUs (AMD EPYC).", "BoltzTraP2, band interpolation and Boltzmann transport (16 atoms, 5 bands, 507 irreducible k-points): 7 s on 4 vCPUs (AMD EPYC).", "Together these used 22 vCPU-minutes."]}}